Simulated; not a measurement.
{"formula": "Rb3Na2NpF9", "space_group": "P-3m1", "property": "band gap", "method": {"name": "HSE06, without phonons or spin–orbit coupling", "program": "dft", "known_error": "We have no test on such magnets, and in our tests on four magnetic dioxides of actinides HSE06 missed the measured gap by 0.3 eV on average."}, "notes": ["Whether the gap is direct is judged in the zone of the magnetic cell, which is twice as large as the crystal's primitive cell and folds its bands.", "HSE06 with spin–orbit coupling isn't set up here for magnets.", "Spin–orbit coupling, which is left out, splits a partly filled f shell, and may change this gap markedly.", "The remaining notes are on the crystal's structure and ground state.", "A partly filled 5f shell has several states in r²SCAN, and a calculation can end in one that is up to 0.1 eV per atom above the lowest, with another gap and another ranking of the magnetic orders.", "The ground state's moments on neptunium are the spins alone, without the orbital moments that spin–orbit coupling brings. The real moments on neptunium, and their order, may be quite different, or they may vanish.", "r²SCAN puts the filled 5f levels of neptunium too high and the empty ones too low, so the real gap may be much wider than r²SCAN's, as it was by 1.5 to 2 eV in our tests of three dioxides.", "r²SCAN can choose the wrong magnetic order, or give one to a crystal that really has none."], "caution": "Some of these results are doubtful; see the notes after them.", "structure": {"cell": {"a": 6.21, "c": 8.046}, "sites": [["Rb", "1a", 0, 0, 0], ["Rb", "2d", "1/3", "2/3", 0.251], ["Na", "2d", "1/3", "2/3", 0.8412], ["Np", "1b", 0, 0, 0.5], ["F", "3e", 0.5, 0, 0], ["F", "6i", 0.1614, 0.8386, 0.6607]], "relaxed_in": "r²SCAN", "starting_structure": "a calculated one from the Alexandria database"}, "values": {"band_gap_eV": 4.18, "gap_type": "direct", "least_direct_gap_eV": 4.18, "band_gap_with_spin_orbit_eV": null}, "ground_state": {"method": "r²SCAN", "program": "dft", "energy_above_hull_meV_per_atom": 47, "band_gap_eV": 2.02, "magnetic_order": "antiferromagnetic", "kind_of_order_is_decided_in_this_method": false}, "notes_on_the_results": {"notes": ["HSE06's state is the lower of two that were found with the d or f orbitals filled differently, by 9 meV per atom.", "The remaining notes are on the crystal's structure and ground state.", "Its orders lie further apart than couplings of spins could put them, mostly by their fillings of the 5f orbitals, so the order is in doubt."]}, "run_times": {"this_property": ["HSE06 single point with band energies (30 atoms, 16 k-points, bands at 4 k-points, spin-polarised): 6.7 min on 16 vCPUs (AMD EPYC).", "HSE06 single point with band energies (30 atoms, 16 k-points, bands at 4 k-points, spin-polarised): 4.1 min on 32 vCPUs (AMD EPYC).", "PBEsol+U single point, 2 runs (30 atoms, 9 k-points, spin-polarised): 45 s to 2.5 min each on 4 vCPUs (Intel Xeon).", "PBEsol+U single point (30 atoms, 9 k-points, spin-polarised): 67 s on 16 vCPUs (Intel Xeon).", "PBEsol+U search for the lowest filling of the orbitals (30 atoms, 9 k-points, spin-polarised, light settings): 8.7 min on 4 vCPUs (Intel Xeon).", "Together these used 5.0 vCPU-hours."]}}